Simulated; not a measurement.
{"formula": "Zr2RhAu6", "space_group": "C2/m", "property": "relaxed structure and formation energy", "method": {"name": "r²SCAN", "program": "our DFT code", "known_error": "On alloys and other crystals with few anions or none in our tests, it missed measured formation enthalpies by 0.05 eV per atom and volumes by 1.5% on average. Its competing phases and elements may have used any of our builds. Put on one zero, their energies agreed within 0.13 meV per atom in nine of ten, but about one magnetic run in fifty ended in another state."}, "notes": ["A learned potential took the relaxation's first steps, and DFT finished it. No distortion of lower symmetry was looked for, except any that an order of spins or orbitals brings, so the crystal may be unstable against one.", "The values with spin–orbit coupling rest on a further run, with no atom moved. All the others leave it out. In our tests on six compounds, our DFT code and VASP differed by 0.01 eV per atom on average in the coupling's effect on the formation energy.", "The hull is built from a list of measured and predicted phases of these elements, in the same method. Most of those were relaxed by a learned potential and then loosely by DFT, which in a few left the potential's cell as it was.", "In our tests the cohesive energies of 22 transition metals missed by 0.4 eV per atom on average, and a compound carries its elements' errors in proportion.", "The states at the Fermi level are averaged over about 0.1 eV.", "A label such as Au1 counts that element's sites, in the structure's order.", "The formation energy is relative to ω-Zr (lower in r²SCAN than its usual form), fcc Rh and fcc Au.", "Our list of phases has no other structure of this formula, so none was compared."], "structure": {"cell": {"a": 13.254, "b": 3.809, "c": 6.911, "beta": 113.22}, "sites": [["Zr", "4i", 0.4425, 0, 0.694], ["Rh", "2a", 0, 0, 0], ["Au", "4i", 0.1037, 0, 0.666], ["Au", "4i", 0.2256, 0, 0.3345], ["Au", "4i", 0.3373, 0, -0.0014]], "relaxed_in": "r²SCAN", "before_relaxation": {"source": "a calculated one from the Alexandria database", "space_group": "C2/m", "cell": {"a": 13.248, "b": 3.894, "c": 6.879, "beta": 112.13}, "sites": [["Zr", "4i", 0.4427, 0, 0.6935], ["Rh", "2a", 0, 0, 0], ["Au", "4i", 0.104, 0, 0.6639], ["Au", "4i", 0.2249, 0, 0.3343], ["Au", "4i", 0.3371, 0, 0.0005]]}}, "values": {"formation_energy_eV_per_atom": -0.481, "energy_above_hull_meV_per_atom": 58, "cohesive_energy_eV_per_atom": 4.63, "band_gap_eV": 0.0, "states_at_fermi_level_per_eV_per_atom": 0.37, "unenhanced_sommerfeld_coefficient_mJ_per_K2_per_mol_of_atoms": 0.88, "density_g_per_cm3": 15.2, "volume_Å3_per_atom": 17.81, "magnetic_order": "none", "formation_energy_with_spin_orbit_eV_per_atom": -0.502, "band_gap_with_spin_orbit_eV": 0.0, "states_at_fermi_level_with_spin_orbit_per_eV_per_atom": 0.37, "dimensions_of_bonding": 3, "is_polar": false, "nearest_neighbours_Å": {"Zr–Rh": 2.72, "Au–Au": 2.8}, "neighbours": {"Zr": "2 Rh at 2.72 Å, 9 Au at 2.85 to 3.00 Å and 1 Zr at 3.57 Å", "Rh": "4 Zr at 2.72 Å and 8 Au (4 at 2.87, 2 at 2.97 and 2 at 3.12 Å) [cuboctahedron]", "Au1": "7 Au at 2.80 to 3.28 Å, 4 Zr (2 at 2.93 and 2 at 3.00 Å) and 1 Rh at 3.12 Å [cuboctahedron]", "Au2": "8 Au at 2.85 to 3.28 Å, 3 Zr (2 at 2.88 and 1 at 2.97 Å) and 1 Rh at 2.97 Å [cuboctahedron]", "Au3": "8 Au at 2.85 to 3.21 Å, 2 Zr at 2.85 and 2.95 Å and 2 Rh at 2.87 Å [cuboctahedron]"}, "shortest_distances_of_other_pairs_Å": {"Rh–Rh": 3.81}, "lowest_mixture_of_other_formulas": [{"formula": "ZrAu4", "space_group": "Pnma", "share_of_atoms": 0.556, "formation_energy_eV_per_atom": -0.464, "structure_is_from": "the Materials Project"}, {"formula": "ZrRhAu2", "space_group": "P4/nmm", "share_of_atoms": 0.444, "formation_energy_eV_per_atom": -0.633, "structure_is_by_analogy": true}], "energy_above_that_mixture_meV_per_atom": 58}, "notes_on_the_results": {"notes": ["No lower state came from starting with parallel or opposed spins."]}, "run_times": {"relaxation_and_ground_state": ["The learned potential PET-MAD, first guess at the structure, which DFT may not use (9 atoms): 15 s on 4 vCPUs (Intel Xeon).", "Our DFT code, r²SCAN single point, 8 runs (9 atoms): from 10 s (200 k-points, light settings) to 29 s (200 k-points, spin-polarised, light settings) on 4 vCPUs (AMD EPYC), summing to 2.2 min.", "Our DFT code, r²SCAN single point, 5 runs: from 9 s (9 atoms, 560 k-points) to 24 s (18 atoms, 120 k-points, spin-polarised, light settings) on 16 vCPUs (AMD EPYC), summing to 90 s.", "Our DFT code, r²SCAN relaxation (9 atoms, 270 k-points, 7 steps): 18 s on 16 vCPUs (AMD EPYC).", "Our DFT code, r²SCAN single point with band energies (9 atoms, 300 k-points, bands at 424 k-points): 16 s on 16 vCPUs (AMD EPYC).", "Our DFT code, r²SCAN single point with density of states (9 atoms, 135 k-points, 1,080-point k-mesh for the density of states): 9 s on 16 vCPUs (AMD EPYC).", "Our DFT code, r²SCAN+SOC single point with density of states (9 atoms, 135 k-points, 1,080-point k-mesh for the density of states): 35 s on 16 vCPUs (AMD EPYC).", "Together these used 55 vCPU-minutes."]}}